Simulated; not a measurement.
{"formula": "V2MoPt8", "space_group": "C2/m", "property": "orbital make-up of the electronic states", "method": {"name": "r²SCAN, with Löwdin's projections of the states", "program": "our DFT code", "known_error": "In our tests on 61 crystals, our DFT code and VASP agreed within 0.05 eV on a centre and 1 point on a share nine times in ten, but another choice of orbitals often changes a share by 10 to 60% of itself, and typically moves a centre by 0.1 eV, or by 0.3 for an early metal's d and 0.7 for a metal's p."}, "notes": ["Our DFT code projects the states on free atoms' orbitals, made orthogonal by Löwdin's method, and our own script averages over energy, so counts and shares are approximate.", "A shell's centre is the mean energy of the middle 80% of its filled states, over all its element's atoms, and its marks are the means around their 10% and 90% points. Its count includes its share of the bonds, so a formally empty shell has one too.", "Energies are from the Fermi level, and states are counted down to −12 eV, or −17 for V 3d and Mo 4d. A shell may have gaps between its marks, so its centre is a mean and needn't be a level. Weight in a distant band can pull a mark far out, and the centre too.", "Densities of states are of both spins, and are converged to about 5%, except beside narrow peaks and in dips. Those at the Fermi level are averaged over about 0.1 eV, so beside a steep edge they take in its tail.", "The rest of the states lies in shells that aren't named, such as most elements' outer s, or in no orbital, as between the atoms. Most metals' empty p shells aren't projected on, so their neighbours' counts and shares take in part of that weight.", "These states are calculated without spin–orbit coupling, which would split Pt 5d.", "The remaining notes are on the crystal's structure and ground state.", "r²SCAN can give a metal moments that are too large, or that the real one lacks, and can choose the wrong order."], "values": {"filled_shells": {"V 3d": {"electrons_per_atom": 3.8, "centre_eV": -2.21, "lower_mark_eV": -5.6, "upper_mark_eV": -0.3}, "Mo 4d": {"electrons_per_atom": 5.1, "centre_eV": -3.37, "lower_mark_eV": -6.6, "upper_mark_eV": -0.6}, "Pt 5d": {"electrons_per_atom": 8.9, "centre_eV": -3.91, "lower_mark_eV": -6.3, "upper_mark_eV": -1.3}}, "states_at_the_fermi_level_per_eV_per_atom": 0.71, "mean_states_per_eV_per_atom_in_ranges_from_the_fermi_level": {"−1.5 to 0 eV": 0.85, "−0.3 to 0 eV": 0.79, "0 to 0.3 eV": 0.76, "0 to 1.5 eV": 0.95}, "shares_at_the_fermi_level_percent": {"Pt 5d": 45, "V 3d": 33, "Mo 4d": 12, "the rest": 10}, "states_at_the_fermi_level_per_eV_per_atom_of_its_element": {"V 3d": 1.28, "Mo 4d": 0.96, "Pt 5d": 0.44}}, "structure": {"cell": {"a": 14.083, "b": 3.9, "c": 6.23, "beta": 106.55}, "sites": [["V", "4i", 0.2792, 0, 0.3597], ["Mo", "2a", 0, 0, 0], ["Pt", "4i", 0.1008, 0, 0.4494], ["Pt", "4i", 0.1816, 0, 0.914], ["Pt", "4i", 0.3611, 0, 0.8099], ["Pt", "4i", 0.4544, 0, 0.2687]], "relaxed_in": "r²SCAN", "starting_structure": "a calculated one from the Alexandria database"}, "ground_state": {"method": "r²SCAN", "program": "our DFT code", "energy_above_hull_meV_per_atom": 50, "magnetic_order": "antiferromagnetic"}, "notes_on_the_results": {"notes": ["Within 1.5 eV of the Fermi level the density of states, per eV and atom and averaged over about 0.1 eV, is highest (1.21) at +0.95 eV. Within 1.5 eV of the Fermi level it is lowest (0.69) at +0.65 eV."]}, "run_times": {"this_property": ["Our DFT code, r²SCAN single point with density of states, 2 runs (22 atoms, 162 k-points, 935-point k-mesh for the density of states, spin-polarised): 6.0 to 7.0 min each on 16 vCPUs (AMD EPYC)."]}}